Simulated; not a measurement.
{"formula": "AuGa2", "space_group": "Fm-3m", "property": "relaxed structure and ground state", "method": {"name": "MS2", "program": "VASP 6.6.1", "in_general": "The crystal is relaxed with density functional theory in VASP, a plane-wave PAW code, using MS2, a meta-GGA functional, with spin. DFT starts from a learned potential's guess (PET-MAD or PET-OMat) where that lies near the starting structure, and from the starting structure too where the guess goes far. A few collinear magnetic orders are tried wherever a moment survives, and the relaxation keeps the starting symmetry unless such an order lowers it. All this is at 0 K, for perfectly ordered crystals, without zero-point energy, spin–orbit coupling, a Hubbard U or long-range dispersion forces. VASP gives the energies, forces and stresses, and our own optimiser moves the atoms and the cell, with the stress corrected for the finite cutoff. In our tests, runs on one structure settled in states up to 0.17 eV per atom apart, and volumes were up to 8% too small."}, "values": {"volume_Å3_per_atom": 18.63, "density_g_per_cm3": 10.0, "formation_energy_eV_per_atom": -0.253, "band_gap_eV": 0.0, "magnetic_order": "none"}, "structure": {"cell": {"a": 6.069}, "sites": [["Au", "4a", 0, 0, 0], ["Ga", "8c", 0.25, 0.25, 0.25]], "relaxed_in": "MS2", "starting_structure": "a measured one from the Crystallography Open Database", "before_relaxation": {"space_group": "Fm-3m", "cell": {"a": 6.063}, "sites": [["Au", "4a", 0, 0, 0], ["Ga", "8c", 0.25, 0.25, 0.25]]}}, "measured": ["Measured at an unlisted temperature: a = 6.063 Å (Wyckoff, Crystal Structures, volume 1, 1963; COD 9009000). The relaxed volume is 0.3% larger."], "notes_on_the_results": {"notes": ["Relaxed AuGa₂: space group Fm-3m, 3 atoms in the primitive cell, 18.63 Å³ per atom, 10.00 g/cm³", "Neighbours: Au has 8 Ga at 2.63 Å [cube]. Ga has 4 Au at 2.63 Å and 6 Ga at 3.03 Å.", "Formation energy: −0.253 eV per atom, from fcc Au (space group Fm-3m) and α-Ga (space group Cmce).", "Magnetism: no moments. No lower state came from starting with parallel spins.", "Band gap (MS2): none, so it is a metal. The density of states at the Fermi level, averaged over about 0.1 eV, is 0.29 per eV per atom."]}, "run_times": {"this_calculation": ["VASP, MS2 single point, 3 runs (3 atoms, light settings): from 44 s (432 k-points) to 77 s (432 k-points, spin-polarised) on 4 vCPUs, summing to 2.9 min.", "The learned potential PET-OMat, finite-difference Hessian to precondition DFT's relaxation, 2 runs (3 atoms): 12 to 16 s each on 4 vCPUs.", "VASP, MS2 relaxation (3 atoms, 7×7×7 k-mesh, 3 steps): 3.1 min on 4 vCPUs (Intel Xeon).", "VASP, MS2 relaxation (3 atoms, 2,000 k-points, 3 steps): 13 min on 16 vCPUs (AMD EPYC).", "VASP, MS2 single point with band energies (3 atoms, 9×9×9 k-mesh, bands at 72 k-points): 3.6 min on 4 vCPUs (AMD EPYC).", "Together these used 4.2 vCPU-hours."]}}